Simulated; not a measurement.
{"formula": "PbSnH2Cl8", "space_group": "C2/m", "property": "refractive index and optical absorption", "method": {"name": "r²SCAN+rVV10 by independent particles, moved to HSE06's gap, without excitons, local fields, phonons or spin–orbit coupling", "program": "dft", "known_error": "In our tests on 54 crystals with direct gaps over 1.2 eV, it missed the refractive index measured below the gap by 3% on average, while Abbe numbers were about a quarter too high, and absorption near the edge was often only half the measured."}, "notes": ["Local fields would lower the index and the absorption most for light polarised perpendicular to its chains. If p, d or f levels of Pb form a band edge, spin–orbit coupling mixes them, which can brighten a weak or forbidden transition, though not one that parity forbids, and can shrink the spread between polarisations.", "The onsets share the error of HSE06's gap. In our tests on 31 oxides and halides of Zn, Cd, Ga, In, Ge, Sn or Sb, HSE06's gap was nearly always narrower than the measured one, by 0.55 eV on average.", "In our tests on five halides of Tl or Pb, HSE06's gap with the coupling was 0.4 to 1.0 eV narrower than the measured one.", "Coordinates of k are in the reciprocal axes of the conventional cell.", "The remaining notes are on the crystal's structure and ground state.", "Without spin–orbit coupling, the gap in r²SCAN+rVV10 of a halide of Tl or Pb is typically about 10% too narrow."], "structure": {"cell": {"a": 10.275, "b": 7.369, "c": 7.973, "beta": 95.19}, "sites": [["Pb", "2a", 0, 0, 0], ["Sn", "2c", 0, 0, 0.5], ["H", "4i", 0.268, 0, 0.7879], ["Cl", "4i", 0.235, 0, 0.5299], ["Cl", "4i", 0.2885, 0, 0.9561], ["Cl", "8j", 0.0008, 0.2405, 0.7174]], "relaxed_in": "r²SCAN+rVV10", "starting_structure": "a calculated one from the Alexandria database"}, "values": {"refractive_index_at_long_wavelengths": 1.85, "electronic_permittivity": 3.41, "refractive_index_at_589_nm": 1.89, "refractive_index_at_589_nm_by_polarisation": {"along b": 1.83, "perpendicular to the bc plane": 1.85, "along c": 1.98}, "birefringence_at_long_wavelengths": 0.137, "birefringence_at_589_nm": 0.148, "abbe_number": 27, "onset_of_direct_absorption_at_1_per_μm_eV": 4.1, "onset_above_band_gap_eV": 0.13, "onset_of_direct_absorption_at_10_per_μm_eV": 4.96, "direct_absorption_at_589_nm_per_μm": 0, "efficiency_of_an_ideal_solar_cell_0.5_μm_thick_by_direct_absorption_percent": 0.0}, "ground_state": {"method": "r²SCAN+rVV10", "program": "dft", "energy_above_hull_meV_per_atom": 18, "magnetic_order": "none"}, "notes_on_the_results": {"notes": ["Every transition is moved up by 0.72 eV, which makes the least direct gap 4.08 eV, as in HSE06. The band gap in HSE06 is 3.97 eV, and without phonons nothing is absorbed between the two.", "The transition across r²SCAN+rVV10's least direct gap, at the zone-boundary point k = (0, 0, 0.5), is weak: its Kane energy 2|p|²/m is 0.42 eV, as a mean over polarisations. The first transition at that point whose mean Kane energy is 1 eV or more lies 1.80 eV higher.", "Some polarisation reaches 1 per μm at 4.08 eV, and at 4.22 eV all of them do, a spread of 0.14 eV. The first polarisation lies at 8° from c and the last nearly perpendicular to the bc plane, 90° apart.", "Up to 11 eV, the mean ε₂, smoothed by 0.1 eV, has peaks of 4.3 at 6.6 eV, 6.0 at 7.5 eV, 3.6 at 8.8 eV and 3.9 at 9.8 eV.", "Spin–orbit coupling, which is left out, narrows the band gap by 0.05 eV, but hardly changes the least direct one.", "The remaining notes are on the crystal's structure and ground state.", "The crystal's relaxation began in space group P-1 with 12 atoms in the primitive cell, and ended within 0.03 Å of the higher symmetry of space group C2/m."]}, "run_times": {"this_property": ["HSE06 single point with band energies (12 atoms, 3×3×3 k-mesh, bands at 10 k-points): 27 s on 16 vCPUs (Intel Xeon).", "r²SCAN+rVV10 single point with independent-particle optics (12 atoms, 60 k-points, 98 bands, k·p interpolation between the k-points): 20 s on 16 vCPUs (Intel Xeon).", "r²SCAN+rVV10 single point with independent-particle optics (12 atoms, 60 k-points, 1 k-point for the optics, 25 empty bands): 14 s on 16 vCPUs (Intel Xeon).", "Together these used 16 vCPU-minutes."]}}